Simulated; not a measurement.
{"formula": "Ba2SnSbAs", "space_group": "P2_1/m", "property": "Seebeck coefficient against doping and temperature", "of": {"carriers": "electrons"}, "method": {"name": "Boltzmann equation at a constant relaxation time, on HSE06's bands with spin–orbit coupling, as our own script fitted them to its levels and r²SCAN's", "program": "The DFT code and BoltzTraP2 26.3.1", "known_error": "In our tests on five undoped semimetals at 300 K, it had the wrong sign in two, and missed the measured coefficients by 8 to 79 μV/K, while it gave another, Fe₂VAl, a false gap of about 1 eV. In later tests with the DFT code on ScAs and WSi₂, whose bands overlap by over 1 eV, it had the right signs, and missed their small coefficients by up to 7 μV/K. In our tests on 16 doped crystals with gaps under 1 eV in r²SCAN, it missed 66 measured coefficients by 20 μV/K in the median, and nine in ten by under 70. Our checks add no k-points between the lines that a note describes, so a value can occasionally be off by several times what they show, above all where many bands cross near an edge, as in a supercell."}, "notes": ["The undoped values hang on the gap, and the coefficient above all on the assumption that electrons and holes have the same relaxation time. At 300 K they hold only for a perfect crystal, since a real one's defects can outnumber so few carriers.", "Each mass is that of one parabolic band with as many electrons and the same conductivity or Seebeck coefficient. Those are of the electrons alone, and count the undoped crystal's own among them.", "The values without an axis are for grains of all orientations side by side. In so low a symmetry the axes are the conductivity's principal ones, which are found anew at each doping and temperature.", "While one sign of carrier conducts, the coefficient depends on how the relaxation time changes with energy, and not on its length. The second set of values has scattering in proportion to the density of states, which in doped crystals missed measurements by more, nearly always falling short, and sometimes had the wrong sign.", "Doping only moves the Fermi level in the static crystal's bands, which is crude at 10²¹ per cm³. Phonon drag and polarons are left out, and whether the crystal can be so doped or so heated isn't calculated."], "caution": "Some of these results are doubtful; see the notes after them.", "values": {"net_doping_per_cm3": [1e+18, 1e+19, 1e+20, 1e+21], "seebeck_coefficient_microvolt_per_K": {"300 K": [-336, -155, -47, null], "600 K": [-237, -233, -93, null], "900 K": [-164, -213, -135, null]}, "seebeck_coefficient_with_scattering_by_density_of_states_microvolt_per_K": {"300 K": [-288, -113, -19, null], "600 K": [-276, -181, -40, null], "900 K": [-207, -189, -64, null]}, "seebeck_coefficient_by_axis_microvolt_per_K": {"best conducting": {"300 K": [-338, -157, -50, null], "600 K": [-264, -239, -100, null], "900 K": [-192, -231, -146, null]}, "second": {"300 K": [-332, -151, -40, null], "600 K": [-212, -223, -76, null], "900 K": [-112, -190, -103, null]}, "third": {"300 K": [-333, -152, -38, null], "600 K": [-127, -214, -72, null], "900 K": [-82, -133, -99, null]}}, "conductivity_over_relaxation_time_1e18_per_ohm_m_s": {"300 K": [0.12, 1.2, 10, null], "600 K": [0.3, 1.2, 10, null], "900 K": [1.1, 1.6, 9.4, null]}, "conductivity_over_relaxation_time_by_axis_1e18_per_ohm_m_s": {"best conducting": {"300 K": [0.25, 2.5, 22, null], "600 K": [0.61, 2.4, 22, null], "900 K": [2.3, 3.4, 21, null]}, "second": {"300 K": [0.079, 0.76, 5.8, null], "600 K": [0.19, 0.7, 5.3, null], "900 K": [0.64, 0.9, 4.7, null]}, "third": {"300 K": [0.039, 0.38, 2.9, null], "600 K": [0.11, 0.36, 2.7, null], "900 K": [0.39, 0.5, 2.3, null]}}, "undoped_seebeck_coefficient_microvolt_per_K": {"300 K": -293, "600 K": -184, "900 K": -153}, "undoped_seebeck_coefficient_with_scattering_by_density_of_states_microvolt_per_K": {"300 K": -476, "600 K": -278, "900 K": -208}, "undoped_seebeck_coefficient_by_axis_microvolt_per_K": {"best conducting": {"300 K": -365, "600 K": -222, "900 K": -183}, "second": {"300 K": -221, "600 K": -129, "900 K": -94}, "third": {"300 K": -80, "600 K": -79, "900 K": -78}}, "undoped_conductivity_over_relaxation_time_1e18_per_ohm_m_s": {"300 K": 0.0063, "600 K": 0.25, "900 K": 1.1}, "undoped_conductivity_over_relaxation_time_by_axis_1e18_per_ohm_m_s": {"best conducting": {"300 K": 0.012, "600 K": 0.5, "900 K": 2.2}, "second": {"300 K": 0.0042, "600 K": 0.16, "900 K": 0.63}, "third": {"300 K": 0.0027, "600 K": 0.099, "900 K": 0.38}}, "undoped_carriers_of_each_sign_per_cm3": {"300 K": 3.9e+16, "600 K": 1.7e+18, "900 K": 7.9e+18}, "fermi_level_above_the_conduction_band_bottom_eV": {"300 K": [-0.03, 0.04, 0.23, null], "600 K": [-0.08, 0.01, 0.22, null], "900 K": [-0.07, -0.03, 0.19, null]}, "conductivity_mass_in_electron_masses": {"300 K": [0.23, 0.23, 0.27, null], "600 K": [0.25, 0.25, 0.28, null], "900 K": [0.27, 0.27, 0.3, null]}, "seebeck_mass_in_electron_masses": {"300 K": [0.29, 0.3, 0.34, null], "600 K": [0.31, 0.31, 0.36, null], "900 K": [0.34, 0.34, 0.38, null]}, "highest_power_factor_over_relaxation_time_1e10_W_per_m_K2_s": {"300 K": 3.0, "600 K": 9.9, "900 K": 19}, "doping_at_that_power_factor_per_cm3": {"300 K": 2e+19, "600 K": 5e+20, "900 K": 4e+20}, "seebeck_coefficient_at_that_power_factor_microvolt_per_K": {"300 K": -126, "600 K": -52, "900 K": -79}, "with_a_coefficient_of_at_least_100_microvolt_per_K": {"highest_power_factor_over_relaxation_time_1e10_W_per_m_K2_s": {"600 K": 8.8, "900 K": 18}, "doping_at_that_power_factor_per_cm3": {"600 K": 6e+19, "900 K": 2e+20}, "seebeck_coefficient_at_that_power_factor_microvolt_per_K": {"600 K": -115, "900 K": -101}}, "gap_of_these_bands_eV": 0.28}, "structure": {"cell": {"a": 7.517, "b": 4.628, "c": 11.567, "beta": 107.7}, "sites": [["Ba", "2e", 0.1732, 0.25, 0.3837], ["Ba", "2e", 0.7651, 0.25, 0.0085], ["Sn", "2e", 0.315, 0.25, 0.7782], ["Sb", "2e", 0.6734, 0.25, 0.3732], ["As", "2e", 0.9818, 0.25, 0.8183]], "relaxed_in": "r²SCAN+rVV10", "starting_structure": "a calculated one from the Alexandria database"}, "ground_state": {"method": "r²SCAN+rVV10", "program": "dft", "energy_above_hull_meV_per_atom": 58, "magnetic_order": "none"}, "notes_on_the_results": {"notes": ["The bands are r²SCAN's, corrected by a fit to HSE06's own levels at 36 k-points. Near the edges the fit misses a point that is left out of it by about 2 meV, on average.", "The bands have a gap of 0.28 eV, against a gap of 0.09 eV in r²SCAN with spin–orbit coupling.", "Within 0.3 eV of their bottom, the conduction bands have minima at the zone-boundary point k = (0.5, 0, 0) (one valley). Here k is in the reciprocal axes of the conventional cell. Valleys with a barrier of under 15 meV between them count as one. Where two bands cross, the interpolation can make the crossing look like a valley.", "The sums count the calculated bands' states within 1.2 eV of the band edges, with BoltzTraP2's limit on the Fermi function's argument (fd._FD_XMAX) set to 60. For the second set, our script finds the mean squared velocity at each energy in bins of 0.005 meV, on up to eight randomly shifted k-meshes.", "BoltzTraP2 interpolated the bands from 781 k-points that symmetry leaves distinct, and misses further points near the edges by about 1 meV. The crystal's lattice planes lie up to 11.0 Å apart, so each k-point near a band edge was put on a line of 16 across the zone, at right angles to those planes. As a check, the sums were repeated with lines of half as many, and with a Fourier series that is smoother from one line to the next, and on a coarser mesh of the interpolated bands, each time with other random shifts. That changes the given tables of Seebeck coefficients and conductivities by 1% or less, with a coefficient's size taken as at least 86 μV/K and at most 500.", "The undoped crystal's own electrons and holes change the coefficient by 10 μV/K or more up to 10¹⁸ per cm³ at 600 K and up to 10¹⁹ at 900 K, and the second set's often at heavier doping and lower temperature too. Those values hang on the gap, and on giving electrons and holes the same relaxation time.", "A null Seebeck coefficient at one doping is where the Fermi level would lie over 0.5 eV beyond the gap, which wasn't calculated.", "The highest power factor is sought among the dopings of 10¹⁷ to 10²¹ per cm³ that give the coefficient the carriers' own sign, and leave the Fermi level within 0.5 eV of the gap. At 600 K it is still rising at one of those limits. At 600 and 900 K its coefficient is under 100 μV/K in size, so the carriers' own conduction of heat would leave a poor thermoelectric.", "The remaining notes are on the crystal's structure and ground state.", "In r²SCAN+rVV10, a gap as narrow as this crystal's is often half the real one, or less."]}, "run_times": {"this_property": ["r²SCAN single point, 2 runs (10 atoms): 10 s (24 k-points) and 20 s (96 k-points) on 4 vCPUs (AMD EPYC).", "r²SCAN single point with band energies (10 atoms, 60 k-points, bands at 92 k-points): 14 s on 16 vCPUs (AMD EPYC).", "r²SCAN single point with band energies (10 atoms, 60 k-points, bands at 10 k-points): 19 s on 4 vCPUs (AMD EPYC).", "r²SCAN+SOC single point with band energies, 7 runs (10 atoms, 48 k-points): from 11 s (bands at 4 k-points) to 73 s (bands at 100 k-points) on 16 vCPUs, summing to 3.9 min.", "Gaussian-process model of a hybrid's correction to the bands, 3 runs: 1 s each on 4 vCPUs (AMD EPYC), summing to 3 s.", "HSE06+SOC single point with band energies, 2 runs (10 atoms, 12 k-points, light settings): 2.2 min (bands at 18 k-points) and 3.4 min (bands at 12 k-points) on 16 vCPUs (Intel Xeon).", "r²SCAN+SOC single point with band energies, 6 runs (10 atoms, 48 k-points): from 49 s to 2.0 min (both of those: bands at 95 k-points) on 16 vCPUs (Intel Xeon), summing to 8.4 min.", "BoltzTraP2, band interpolation and Boltzmann transport, 4 runs (10 atoms, 7 bands): from 21 s to 32 s (both of those: 781 irreducible k-points) on 4 vCPUs, summing to 1.7 min.", "BoltzTraP2, band interpolation and search for valleys (10 atoms, 7 bands, 216 irreducible k-points): 9 s on 4 vCPUs (AMD EPYC).", "Together these used 5.0 vCPU-hours."]}}